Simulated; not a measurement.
{"material": "amorphous SiO₂/largely crystalline HfO₂ with an oxide layer of 75% W and 25% Lu", "family": "dipole layers between amorphous silica and largely crystalline hafnia", "design": {"dopant": "Lu", "codopant": "W", "share": 75}, "added_cations_1e14_per_cm2": {"Lu": 1.81, "W": 5.44}, "method": "Learned potentials made this structure. NEP89 quenched the two films, and PET-MAD relaxed them, and then, with every mass set to 25 u, melted the middle of the stack at 5000 K, held it at 3200 K for 4.5 ps, cooled it to 1400 K in 9 ps and then to 100 K, and relaxed it. r²SCAN at 500 eV (PAW, Γ point, dipole correction) then relaxed it for up to 12 steps, towards 0.12 eV/Å. Atoms tagged 0 stayed where the potentials put them, and those tagged 2 moved as one body. The undoped stacks' and crystalline oxides' values were calculated beforehand in the DFT code, with the same PAW files. A threshold shift is the vacuum step of a blank, which is the same stack with a layer of HfO₂, less this stack's.", "check_against_measurements": "This method missed its check: for six elements, differences between mean shifts were 0.32 V off, where 0.25 was allowed and predicting no change gives 0.44. That supports a large change's direction, and not its size. The other quantities are unchecked. No measured shift was compared for Lu. No measured shift was compared for W.", "limits": "There is no silicon channel, gate metal or fixed charge, and the layer was put at the interface by hand. The potentials have no explicit long-range electrostatics. PET-MAD's energies favour large dipoles more than r²SCAN's do, so it probably exaggerates differences between layers. The slab's free faces can set its gap. The melt's height is fixed by an assumed volume for each oxide, which the added thickness mostly repeats.", "note": "This is one small glass. Its step scatters from glass to glass by 0.6 to 1.2 V, depending on the layer, so only the mean of many is a prediction. A state's shares are as the DFT code divides it among the atoms, and another division would give other shares.", "zero_of_the_shifts": "The blank only adds HfO₂ to HfO₂, which should shift nothing, yet its vacuum step lies 0.26 ± 0.05 V from that of the stack with no layer, for an unknown cause. So the zero of these shifts is unsure by about that much, and those from the blank were mostly more negative than the measured ones. This layer's mean shift is negative from the blank and positive from the stack with no layer, so the calculation doesn't show which way it moves a threshold.", "threshold_shift_of_all_cells_V": {"mean": -0.038, "standard_error": 0.074, "cells": 126, "mean_from_the_stack_with_no_layer": 0.243}, "r2SCAN": {"vacuum_step_hafnia_less_silica_eV": -1.92, "slab_gap_eV": 2.417, "highest_filled_state_shares": {"Si": 0.03, "O": 0.91, "Hf": 0.01, "Lu": 0.06, "W": 0.0}, "lowest_empty_state_shares": {"Si": 0.0, "O": 0.37, "Hf": 0.02, "Lu": 0.0, "W": 0.6}, "threshold_shift_V": 0.376, "largest_force_left_eV_per_angstrom": 0.112, "dopants": {"Lu": {"effective_coordination_number": 4.83, "oxygen_bond_angstrom": 2.163, "share_of_its_oxygens_on_Si": 0.4, "share_of_its_oxygens_on_Hf": 0.3}, "W": {"effective_coordination_number": 4.67, "oxygen_bond_angstrom": 1.848, "share_of_its_oxygens_on_Si": 0.07, "share_of_its_oxygens_on_Hf": 0.63}}, "Si_O_Si_bridges": 45, "oxygens_on_one_Si": 6, "O_O_bonds": 0}, "structure_from_the_learned_potentials": {"cell_angstrom": [10.5, 10.5, 30.0], "elements": "Si O Si Si Si O O O O Si O O Si O O O O O Si O O Si O O Si Si O Si O Si O O O O Si O O Si O Si O O O Si Si O Si Si Si O Si O O O Si O O O O O O O O Si O O O O O Si O O Hf O Hf O O O O O O Hf O O O Hf Hf O Hf O O Hf Hf Hf O O Hf O Hf O O Hf Hf Hf O Hf O O O Hf O O Hf Hf Hf O O O O O O Hf O O Hf O O O O O O O O O O Hf O O Hf Hf O O O O O O Lu W O O O O O O O O W O O W Lu O O W O O W O O O O O W", "tags": "00001001110001000001110011011001110110111000011011000011100110111100100022121212221221212222211121112112212222112212212112211122222111111211111111111111111111111111111111111", "positions_angstrom": [[8.664, 9.329, 6.08], [10.185, 8.838, 6.019], [7.684, 6.596, 5.933], [7.259, 2.282, 8.358], [7.839, 8.689, 11.526], [2.057, 10.131, 6.001], [5.978, 1.662, 7.565], [2.386, 5.792, 11.034], [6.338, 8.853, 12.114], [2.799, 2.374, 8.936], [9.453, 3.037, 5.086], [3.985, 9.291, 7.476], [4.941, 5.082, 6.106], [1.661, 9.951, 10.395], [10.035, 4.465, 7.335], [1.264, 8.725, 8.064], [8.048, 9.364, 7.6], [1.68, 3.224, 8.132], [7.469, 8.053, 8.399], [4.017, 10.012, 12.626], [3.536, 7.324, 9.254], [2.771, 10.447, 13.575], [6.226, 5.941, 5.59], [8.746, 0.332, 5.469], [5.23, 4.375, 9.046], [3.793, 6.457, 10.61], [8.416, 2.32, 7.243], [9.076, 0.52, 10.266], [4.157, 3.186, 9.138], [5.539, 1.998, 6.019], [4.389, 0.881, 5.749], [9.827, 9.888, 9.346], [8.387, 10.222, 11.469], [7.922, 1.384, 9.531], [3.386, 0.126, 6.79], [2.318, 2.0, 10.427], [0.339, 5.016, 9.696], [2.026, 5.938, 5.953], [8.4, 2.815, 15.605], [4.808, 8.99, 11.671], [6.716, 3.697, 8.979], [6.88, 1.986, 5.096], [7.811, 8.13, 5.331], [4.512, 8.522, 8.777], [0.859, 4.606, 8.249], [10.321, 1.408, 10.826], [1.346, 0.898, 11.083], [1.22, 8.806, 6.443], [0.82, 6.1, 10.783], [4.958, 5.358, 10.314], [9.922, 4.499, 5.706], [8.8, 5.603, 5.31], [1.813, 5.718, 7.554], [5.887, 7.891, 8.258], [1.286, 8.324, 15.335], [10.491, 5.68, 12.118], [1.096, 4.12, 19.004], [4.932, 5.23, 7.709], [3.539, 5.602, 5.487], [0.494, 7.609, 10.327], [8.13, 3.353, 17.968], [0.9, 5.006, 5.19], [4.745, 9.458, 10.096], [0.674, 9.01, 9.522], [7.818, 8.078, 9.981], [8.716, 7.838, 12.532], [4.967, 3.49, 5.795], [1.839, 7.519, 5.7], [2.119, 9.093, 14.183], [8.409, 1.913, 5.672], [7.998, 6.759, 7.547], [3.024, 1.074, 8.034], [6.319, 5.22, 23.388], [7.43, 3.47, 23.098], [4.892, 0.06, 20.765], [10.152, 10.467, 22.9], [8.17, 0.814, 17.578], [7.761, 1.721, 24.912], [10.063, 2.042, 18.908], [4.952, 1.717, 24.864], [10.151, 3.463, 22.896], [3.654, 10.467, 24.487], [10.365, 0.744, 16.424], [2.182, 10.466, 23.095], [7.432, 10.472, 23.098], [8.978, 9.551, 16.994], [1.067, 1.717, 23.377], [9.763, 9.292, 18.826], [1.069, 8.717, 23.38], [2.51, 8.718, 24.91], [2.51, 1.72, 24.903], [8.907, 3.467, 24.485], [1.069, 5.216, 23.378], [0.28, 10.467, 20.33], [8.722, 0.375, 20.529], [4.643, 8.346, 17.485], [6.32, 8.721, 23.386], [7.784, 8.113, 15.775], [10.345, 6.957, 20.721], [6.0, 5.157, 21.133], [4.903, 10.47, 22.904], [4.841, 3.336, 20.846], [10.333, 3.509, 20.619], [8.906, 10.469, 24.487], [7.763, 5.218, 24.914], [7.472, 4.903, 19.27], [10.204, 1.718, 24.856], [4.953, 5.218, 24.863], [2.181, 6.967, 23.096], [6.316, 1.72, 23.387], [1.825, 10.159, 19.024], [0.436, 3.32, 16.449], [3.655, 6.966, 24.488], [3.652, 3.467, 24.487], [7.799, 9.177, 19.93], [10.15, 6.966, 22.896], [4.953, 8.717, 24.86], [6.109, 8.753, 21.239], [2.51, 5.217, 24.909], [10.269, 8.939, 15.541], [6.295, 0.17, 19.404], [8.909, 6.967, 24.488], [7.763, 8.723, 24.914], [0.803, 1.775, 21.198], [7.668, 1.739, 19.41], [3.899, 1.631, 20.019], [4.902, 6.968, 22.903], [10.205, 5.215, 24.853], [4.902, 3.467, 22.905], [2.182, 3.469, 23.092], [10.205, 8.712, 24.856], [2.88, 5.69, 17.236], [1.155, 6.84, 19.056], [6.217, 6.605, 19.059], [6.102, 1.745, 21.355], [5.064, 7.027, 20.663], [8.342, 3.319, 20.546], [7.431, 6.971, 23.104], [6.372, 7.319, 17.006], [4.389, 2.468, 17.988], [3.878, 0.452, 17.533], [0.79, 8.746, 21.232], [0.272, 3.138, 13.594], [8.546, 7.677, 20.84], [5.218, 4.401, 17.317], [5.784, 4.194, 14.923], [9.252, 7.287, 14.416], [6.919, 3.688, 16.236], [1.65, 0.732, 12.651], [8.729, 5.172, 14.303], [7.394, 5.445, 16.996], [4.197, 7.483, 11.781], [3.642, 4.003, 19.33], [3.231, 3.18, 16.578], [8.441, 3.517, 12.006], [9.278, 5.469, 19.67], [9.693, 2.244, 17.079], [0.867, 6.852, 14.902], [4.897, 6.554, 15.632], [4.09, 4.971, 15.867], [1.945, 2.728, 14.903], [7.422, 8.675, 18.075], [6.044, 2.186, 16.749], [2.282, 5.437, 18.94], [3.322, 6.228, 20.314], [3.108, 4.535, 14.449], [3.217, 9.398, 18.046], [3.948, 8.934, 19.842], [6.068, 3.134, 19.271], [3.081, 1.027, 14.7], [2.101, 8.65, 16.764], [0.807, 5.207, 21.31], [9.584, 4.309, 12.989]]}, "structure_after_r2SCAN": {"cell_angstrom": [10.5, 10.5, 30.0], "elements": "Si O Si Si Si O O O O Si O O Si O O O O O Si O O Si O O Si Si O Si O Si O O O O Si O O Si O Si O O O Si Si O Si Si Si O Si O O O Si O O O O O O O O Si O O O O O Si O O Hf O Hf O O O O O O Hf O O O Hf Hf O Hf O O Hf Hf Hf O O Hf O Hf O O Hf Hf Hf O Hf O O O Hf O O Hf Hf Hf O O O O O O Hf O O Hf O O O O O O O O O O Hf O O Hf Hf O O O O O O Lu W O O O O O O O O W O O W Lu O O W O O W O O O O O W", "tags": "00001001110001000001110011011001110110111000011011000011100110111100100022121212221221212222211121112112212222112212212112211122222111111211111111111111111111111111111111111", "positions_angstrom": [[8.664, 9.329, 6.08], [10.185, 8.838, 6.019], [7.684, 6.596, 5.933], [7.259, 2.282, 8.358], [7.856, 8.695, 11.519], [2.057, 10.131, 6.001], [5.978, 1.662, 7.565], [2.404, 5.806, 11.046], [6.356, 8.878, 12.104], [2.806, 2.378, 8.928], [9.453, 3.037, 5.086], [3.985, 9.291, 7.476], [4.941, 5.082, 6.106], [1.659, 9.954, 10.413], [10.035, 4.465, 7.335], [1.264, 8.725, 8.064], [8.048, 9.364, 7.6], [1.68, 3.224, 8.132], [7.469, 8.053, 8.399], [4.041, 10.041, 12.599], [3.538, 7.328, 9.262], [2.806, 10.477, 13.556], [6.226, 5.941, 5.59], [8.746, 0.332, 5.469], [5.236, 4.377, 9.043], [3.812, 6.464, 10.615], [8.416, 2.32, 7.243], [9.089, 0.532, 10.26], [4.162, 3.189, 9.137], [5.539, 1.998, 6.019], [4.389, 0.881, 5.749], [9.841, 9.908, 9.334], [8.416, 10.221, 11.463], [7.925, 1.386, 9.533], [3.386, 0.126, 6.79], [2.324, 2.004, 10.42], [0.36, 5.019, 9.706], [2.026, 5.938, 5.953], [8.468, 2.848, 15.594], [4.828, 9.004, 11.657], [6.722, 3.7, 8.975], [6.88, 1.986, 5.096], [7.811, 8.13, 5.331], [4.512, 8.522, 8.777], [0.859, 4.606, 8.249], [10.328, 1.418, 10.834], [1.354, 0.909, 11.084], [1.22, 8.806, 6.443], [0.843, 6.114, 10.779], [4.971, 5.361, 10.315], [9.922, 4.499, 5.706], [8.8, 5.603, 5.31], [1.813, 5.718, 7.554], [5.887, 7.891, 8.258], [1.356, 8.358, 15.329], [10.521, 5.703, 12.129], [1.19, 4.159, 18.994], [4.932, 5.23, 7.709], [3.539, 5.602, 5.487], [0.5, 7.616, 10.322], [8.212, 3.411, 17.952], [0.9, 5.006, 5.19], [4.751, 9.466, 10.086], [0.681, 9.021, 9.52], [7.829, 8.078, 9.98], [8.728, 7.843, 12.531], [4.967, 3.49, 5.795], [1.839, 7.519, 5.7], [2.16, 9.12, 14.156], [8.409, 1.913, 5.672], [7.998, 6.759, 7.547], [3.024, 1.074, 8.034], [6.448, 5.263, 23.379], [7.56, 3.513, 23.089], [5.003, 0.1, 20.751], [10.281, 10.51, 22.891], [8.261, 0.868, 17.574], [7.89, 1.764, 24.903], [10.142, 2.101, 18.896], [5.082, 1.76, 24.855], [10.28, 3.506, 22.887], [3.784, 10.51, 24.478], [10.452, 0.819, 16.395], [2.312, 10.509, 23.086], [7.562, 10.515, 23.089], [9.054, 9.61, 16.971], [1.196, 1.76, 23.368], [9.861, 9.38, 18.8], [1.198, 8.76, 23.371], [2.64, 8.761, 24.901], [2.639, 1.763, 24.894], [9.036, 3.51, 24.476], [1.198, 5.259, 23.369], [0.388, 10.516, 20.317], [8.828, 0.425, 20.516], [4.739, 8.399, 17.467], [6.449, 8.764, 23.377], [7.843, 8.175, 15.745], [10.461, 7.001, 20.716], [6.123, 5.202, 21.124], [5.032, 10.513, 22.895], [4.945, 3.385, 20.838], [10.435, 3.555, 20.601], [9.035, 10.512, 24.478], [7.892, 5.261, 24.905], [7.577, 4.949, 19.267], [10.334, 1.761, 24.847], [5.082, 5.262, 24.854], [2.31, 7.01, 23.087], [6.446, 1.763, 23.378], [1.943, 10.2, 19.025], [0.494, 3.406, 16.456], [3.784, 7.009, 24.479], [3.782, 3.51, 24.478], [7.908, 9.226, 19.909], [10.279, 7.009, 22.887], [5.082, 8.76, 24.851], [6.229, 8.806, 21.228], [2.639, 5.26, 24.9], [10.343, 8.982, 15.537], [6.406, 0.211, 19.391], [9.038, 7.01, 24.479], [7.892, 8.766, 24.904], [0.916, 1.82, 21.183], [7.768, 1.79, 19.402], [4.021, 1.676, 20.003], [5.031, 7.01, 22.894], [10.334, 5.258, 24.844], [5.031, 3.51, 22.896], [2.311, 3.512, 23.082], [10.334, 8.755, 24.847], [2.979, 5.741, 17.247], [1.258, 6.878, 19.056], [6.318, 6.654, 19.046], [6.202, 1.79, 21.346], [5.182, 7.077, 20.648], [8.441, 3.371, 20.536], [7.56, 7.014, 23.094], [6.458, 7.369, 16.982], [4.483, 2.514, 17.977], [3.966, 0.499, 17.5], [0.904, 8.795, 21.22], [0.29, 3.168, 13.608], [8.672, 7.741, 20.828], [5.3, 4.443, 17.315], [5.813, 4.18, 14.906], [9.314, 7.307, 14.415], [6.989, 3.736, 16.208], [1.671, 0.766, 12.654], [8.736, 5.204, 14.292], [7.465, 5.49, 16.953], [4.226, 7.494, 11.782], [3.727, 4.04, 19.324], [3.32, 3.208, 16.551], [8.476, 3.539, 11.991], [9.382, 5.512, 19.68], [9.763, 2.307, 17.062], [0.937, 6.88, 14.924], [4.982, 6.575, 15.612], [4.165, 5.004, 15.848], [1.999, 2.761, 14.891], [7.547, 8.685, 18.063], [6.134, 2.229, 16.753], [2.385, 5.47, 18.948], [3.45, 6.279, 20.299], [3.114, 4.617, 14.465], [3.312, 9.446, 18.019], [4.066, 8.984, 19.819], [6.16, 3.186, 19.268], [3.141, 1.051, 14.678], [2.188, 8.705, 16.74], [0.939, 5.246, 21.297], [9.606, 4.335, 12.983]]}, "run_times": ["melt and quench of 2 cells with the learned potential PET-MAD, 64 runs (173 atoms): 2,756 to 6,761 s each on 4 vCPUs (AMD EPYC, Intel Xeon).", "r²SCAN relaxation, 127 runs (173 atoms): 136 to 1,190 s each on 16 vCPUs (AMD EPYC, Intel Xeon).", "HSE06 single point, 4 runs (173 atoms): 491 to 932 s each on 16 vCPUs (AMD EPYC, Intel Xeon)."]}